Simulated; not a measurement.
{"formula": "Ni7Pt4", "space_group": "P-1", "property": "magnetic ground state among collinear orders", "method": {"name": "r²SCAN", "program": "dft", "known_error": "On metals of V to Ni other than oxides and halides in our tests, it told rightly whether a magnet has a net moment or is an antiferromagnet in 82 of 96, made strong magnets' net moments 14% too large on average, and gave moments to 13 of 22 that have no magnetic order. Its competing phases and elements may have used one too. Put on one zero, their energies agreed within 0.13 meV per atom in nine of ten, but about one magnetic run in fifty ended in another state."}, "notes": ["The moments are spins alone, and a site's is that within a sphere whose radius is about 0.4 of its atom's shortest bond.", "A label such as Ni1 counts that element's sites, in the structure's order.", "The values with spin–orbit coupling rest on a further run, with no atom moved and the spins started along c. All the others leave it out.", "Moments that are too large can reverse the polarisation's sign, as they do in iron.", "In our tests r²SCAN made most magnetic metals' net moments too large, a few by over half. A weak moment can be several times too large, and even a large one may not be real."], "caution": "Some of these results are doubtful; see the notes after them.", "values": {"magnetic_order": "ferromagnetic", "kind_of_order_is_decided_in_this_method": true, "net_moment_μB_per_formula_unit": 7.11, "magnetisation_T": 0.6, "site_moments_μB": {"Ni1": 0.8, "Ni2": 0.86, "Ni3": 0.93, "Ni4": 0.95, "Pt1": 0.34, "Pt2": 0.36}, "spin_polarisation_at_fermi_level_percent": -64, "with_spin_orbit": {"sizes_of_spin_moments_μB": {"Ni": {"from": 0.79, "to": 0.94}, "Pt": 0.34}, "net_spin_moment_μB_per_formula_unit": 6.95}, "without_it_on_the_same_k_points": {"sizes_of_spin_moments_μB": {"Ni": {"from": 0.8, "to": 0.95}, "Pt": 0.35}, "net_spin_moment_μB_per_formula_unit": 7.11}, "list_of_orders": [{"order": "parallel spins", "energy_meV_per_magnetic_atom": 0}, {"order": "spins opposed in none of the Ni2–Ni2 pairs at 2.56 Å, none of the Ni4–Pt2 pairs at 2.57 Å, none of the Ni2–Pt2 pairs at 2.59 Å and all of the Ni3–Pt2 pairs at 2.61 Å (0.3 μB on only half of the Pt)", "energy_meV_per_magnetic_atom": 37}, {"order": "spins opposed in all of the Ni2–Ni2 pairs at 2.56 Å (0.2 μB on only half of the Pt)", "energy_meV_per_magnetic_atom": 42}]}, "structure": {"cell": {"a": 4.467, "b": 4.56, "c": 6.928, "alpha": 96.35, "beta": 89.9, "gamma": 99.5}, "sites": [["Ni", "1a", 0, 0, 0], ["Ni", "2i", 0.2709, 0.6313, 0.5441], ["Ni", "2i", 0.359, 0.1802, 0.7305], ["Ni", "2i", 0.4525, 0.7364, 0.9121], ["Pt", "2i", 0.0956, 0.5457, 0.1808], ["Pt", "2i", 0.1988, 0.0954, 0.364]], "relaxed_in": "r²SCAN", "starting_structure": "a calculated one from the Alexandria database"}, "ground_state": {"method": "r²SCAN", "program": "dft", "energy_above_hull_meV_per_atom": 31}, "notes_on_the_results": {"notes": ["By their coarse meshes of k-points, the list's energies can be several meV off.", "The polarisation is averaged over about 0.1 eV, and is negative since it favours the minority spin.", "This is the lowest state found from 46 collinear starts. The list's distances and energies, per Ni, are from rougher runs with fewer k-points, on the structure relaxed from parallel spins. With the two compared states relaxed and with the full k-points, the best other state lies 36 meV per Ni higher. The list leaves out further states, from +56 up."]}}